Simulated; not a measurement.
{"formula": "CaRh4Ge6", "space_group": "I-42m", "property": "relaxed structure and formation energy", "method": {"name": "r²SCAN", "program": "dft", "known_error": "On alloys and other crystals with few anions or none in our tests, it missed measured formation enthalpies by 0.05 eV per atom and volumes by 1.5% on average. Its competing phases and elements may have used any of our builds. Put on one zero, their energies agreed within 0.13 meV per atom in nine of ten, but about one magnetic run in fifty ended in another state."}, "notes": ["A learned potential took the relaxation's first steps, and DFT finished it. No distortion of lower symmetry was looked for, except any that an order of spins or orbitals brings, so the crystal may be unstable against one.", "The hull is built from a list of measured and predicted phases of these elements, in the same method. Most of those were relaxed by a learned potential and then loosely by DFT, which in a few left the potential's cell as it was.", "In our tests the cohesive energies of 22 transition metals missed by 0.4 eV per atom on average, and a compound carries its elements' errors in proportion.", "The states at the Fermi level are averaged over about 0.1 eV.", "A label such as Ge1 counts that element's sites, in the structure's order.", "The formation energy is relative to fcc Ca, fcc Rh and diamond Ge.", "Our list of phases has no other structure of this formula, so none was compared."], "values": {"formation_energy_eV_per_atom": -0.575, "energy_above_hull_meV_per_atom": 22, "cohesive_energy_eV_per_atom": 4.86, "band_gap_eV": 0.0, "states_at_fermi_level_per_eV_per_atom": 0.17, "unenhanced_sommerfeld_coefficient_mJ_per_K2_per_mol_of_atoms": 0.4, "density_g_per_cm3": 7.66, "volume_Å3_per_atom": 17.5, "magnetic_order": "none", "dimensions_of_bonding": 3, "is_polar": false, "nearest_neighbours_Å": {"Rh–Ge": 2.39, "Ca–Rh": 3.06}, "neighbours": {"Ca": "4 Rh at 3.06 Å and 12 Ge (4 at 3.14, 4 at 3.27 and 4 at 3.53 Å)", "Rh": "6 Ge at 2.39 to 2.54 Å, 2 Rh at 2.82 Å and 1 Ca at 3.06 Å", "Ge1": "4 Rh at 2.52 Å, 4 Ge at 3.01 Å and 2 Ca at 3.27 Å", "Ge2": "4 Rh (1 at 2.39, 2 at 2.51 and 1 at 2.54 Å), 3 Ge (2 at 3.01 and 1 at 3.16 Å) and 2 Ca at 3.14 and 3.53 Å"}, "lowest_mixture_of_other_formulas": [{"formula": "CaRh2Ge2", "space_group": "I4/mmm", "share_of_atoms": 0.455, "formation_energy_eV_per_atom": -0.867, "structure_is_from": "the Materials Project"}, {"formula": "RhGe", "space_group": "Pnma", "share_of_atoms": 0.364, "formation_energy_eV_per_atom": -0.558, "structure_is_from": "the Materials Project"}, {"formula": "Ge", "share_of_atoms": 0.182}], "energy_above_that_mixture_meV_per_atom": 22}, "structure": {"cell": {"a": 6.549, "c": 8.976}, "sites": [["Ca", "2a", 0, 0, 0], ["Rh", "8i", 0.18, 0.18, 0.4142], ["Ge", "4c", 0, 0.5, 0], ["Ge", "8i", 0.1706, 0.1706, 0.6974]], "relaxed_in": "r²SCAN", "before_relaxation": {"source": "a calculated one from the Open Quantum Materials Database", "space_group": "I-42m", "cell": {"a": 6.605, "c": 9.062}, "sites": [["Ca", "2a", 0, 0, 0], ["Rh", "8i", 0.1804, 0.1804, 0.4146], ["Ge", "4c", 0, 0.5, 0], ["Ge", "8i", 0.1699, 0.1699, 0.6983]]}}, "notes_on_the_results": {"notes": ["The relaxed crystal is itself among the listed phases, one from OQMD.", "No lower state came from starting with parallel spins."]}, "run_times": {"relaxation_and_ground_state": ["The learned potential PET-MAD, first guess at the structure, which DFT may not use (11 atoms): 10 s on 4 vCPUs (Intel Xeon).", "r²SCAN single point, 5 runs (11 atoms): from 9 s (192 k-points, light settings) to 19 s (8×8×8 k-mesh) on 4 vCPUs, summing to 72 s.", "r²SCAN relaxation (11 atoms, 192 k-points, 6 steps): 9 s on 16 vCPUs (AMD EPYC).", "r²SCAN single point with band energies (11 atoms, 6×6×6 k-mesh, bands at 106 k-points): 31 s on 4 vCPUs (Intel Xeon 6975P-C).", "Together these used 9.9 vCPU-minutes."]}}